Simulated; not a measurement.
{"formula": "HfO2", "space_group": "Pbca", "property": "band gap's change with temperature", "method": {"name": "the non-adiabatic theory of Allen, Heine and Cardona, with r²SCAN's electrons and harmonic phonons from displaced atoms in a supercell, and a learned potential's thermal expansion", "program": "VASP 6.6.1, with our DFT code for the Born charges, the electronic permittivity and the expansion's effect on the gap; UPET 0.3.1 for the learned potentials; phonopy 4.13.0 to test the phonons; and our own scripts for the force constants, the longest polar waves, Fröhlich's estimate and the expansion", "known_error": "In our tests on tetrahedral group IV, III–V and II–VI semiconductors, 12 slopes near 300 K were typically 12% off measurement, mostly too gentle, and 15 zero-point shifts 40% off (most against the values in Miglio et al., arXiv:2011.12765), mostly too large in size, but other crystals may err far more: in LiH the method missed nearly all of the gap's measured fall from 0 to 300 K."}, "notes": ["Each shift, and each change of the cell, is from the static crystal, whose atoms are at rest. A band edge's shift is positive upward in energy. The edges' wave vectors are the ground state's, and a real or warm crystal may order its valleys otherwise. Excitons, spin–orbit coupling and the phonons' anharmonicity are left out.", "The thermal expansion is by the quasi-harmonic approximation to first order, in the learned potential PET-OMAD, on a structure that the potential relaxed and DFT didn't. Its strains are put on the cell that is given, and DFT gives their effect on the gap.", "Such potentials' expansions are typically 10 to 20% off measurement, and sometimes far more, and they often err on which axis expands more.", "The phonons were calculated in one supercell, of 96 atoms and with one wave vector for its electrons, and interpolated to a mesh of 16×8×14, with a correction for longer polar waves.", "A broadening of the levels by 20 meV leaves the polar phonons' part of the slope unsure by about 20%, and usually too steep.", "With Hf, spin–orbit coupling can change an edge and its shift.", "Fröhlich's binding, αħω, is what the field of the polar phonons alone would give a carrier at its band edge, and is only for comparison. Its mass is the square of the mean of √m over directions and over the edge's bands, a polar phonon's energy from the edge.", "A band edge's k is in the reciprocal vectors of the cell that is given.", "The gap at 300 K is the ground state's gap without spin–orbit coupling plus the shift, so it has that gap's error.", "The remaining notes are on the crystal's structure and ground state.", "The measured crystal that matches it was made under high pressure, and may be only metastable at normal pressure.", "A real form can lie above another if it is made at high pressure or temperature. DFT can also misrank two forms, as r²SCAN puts rutile above anatase, and hcp Co above bcc.", "The gap in r²SCAN is typically 20 to 30% too narrow, by our tests."], "values": {"slope_at_300_K_meV_per_K": -0.74, "zero_point_shift_meV": -520, "shift_at_300_K_meV": -639, "change_from_0_to_300_K_meV": -119, "band_gap_at_300_K_in_r²SCAN_eV": 4.19, "by_vibrations_at_a_fixed_lattice": {"slope_at_300_K_meV_per_K": -0.65, "zero_point_shift_meV": -491, "shift_at_300_K_meV": -595}, "by_thermal_expansion": {"slope_at_300_K_meV_per_K": -0.09, "zero_point_shift_meV": -29, "shift_at_300_K_meV": -43}, "valence_edge_at_a_fixed_lattice": {"at": "Γ", "slope_at_300_K_meV_per_K": 0.47, "zero_point_shift_meV": 281, "shift_at_300_K_meV": 362}, "conduction_edge_at_a_fixed_lattice": {"at": "a point near k = (0.36, 0, 0.19)", "slope_at_300_K_meV_per_K": -0.18, "zero_point_shift_meV": -210, "shift_at_300_K_meV": -233}, "frohlich_coupling": {"hole": 4.2, "electron": 2.5}, "frohlich_binding_meV": {"hole": 334, "electron": 195}, "frohlich_mass_m_e": {"hole": 3.9, "electron": 1.3}, "mean_electronic_permittivity": 4.7, "mean_static_permittivity": 20.1, "mean_polar_phonon_meV": 79, "mean_phonon_meV": 46, "rms_displacement_along_one_axis_pm": {"O": {"0 K": 5.1, "300 K": 6.6}, "Hf": {"0 K": 2.6, "300 K": 5.0}}, "volume_change_in_a_learned_potential_percent": {"0 K": 0.63, "300 K": 0.93}, "axes_change_at_300_K_in_a_learned_potential_percent": {"a": 0.33, "b": 0.34, "c": 0.26}}, "measured": ["Measured on HfO2 (phase not stated): band gap 5.9 eV.", "Measured on HfO2 (phase not stated): band gap 5.6 eV.", "Measured on HfO2 (amorphous): band gap 5.7 eV (electron energy loss spectroscopy).", "Measured on HfO2 (phase not stated): electronic permittivity 4 (refractive index squared).", "Measured on HfO2 (phase not stated): electronic permittivity 4 (from refractive index squared).", "Measured on HfO2 (phase not stated): static permittivity 21 (approximate value).", "Measured on HfO2 (phase not stated): static permittivity 25 (gate dielectric)."], "structure": {"cell": {"a": 5.063, "b": 10.012, "c": 5.23}, "sites": [["Hf", "8c", 0.2453, 0.1155, 0.0351], ["O", "8c", 0.0023, 0.0229, 0.7385], ["O", "8c", 0.1275, 0.7102, 0.3742]], "relaxed_in": "r²SCAN", "starting_structure": "a measured one from the Crystallography Open Database"}, "ground_state": {"method": "r²SCAN", "program": "our DFT code", "energy_above_hull_meV_per_atom": 15, "band_gap_eV": 4.83, "band_gap_with_spin_orbit_eV": 4.82, "magnetic_order": "none"}, "notes_on_the_results": {"notes": ["A second learned potential, PET-MAD, gives its own expansion, likewise of a structure that it relaxed, which moves the gap by −25 meV at 0 K and −37 meV at 300 K, with a slope of −0.072 meV/K.", "Halving that mesh moves the shifts at 0 and 300 K by 4 and 7 meV, and the slope by 0.04 meV/K.", "In VASP's runs for the vibrations, the gap between the wave vectors of the ground state's edges is 4.78 eV before any shift.", "The remaining notes are on the crystal's structure and ground state.", "The crystal lies 15 meV per atom above another structure of this formula, a measured one (COD 1528988) in space group P2_1/c."]}, "run_times": {"this_property": ["Our DFT code, r²SCAN single point, 8 runs (24 atoms): from 27 s (48 k-points) to 34 s (144 k-points) on 4 vCPUs (AMD EPYC), summing to 4.1 min.", "Our DFT code, r²SCAN DFPT permittivity and Born charges with their ground state (24 atoms, 48 k-points, further k-points of its own for the field's response): 28 s on 16 vCPUs (AMD EPYC).", "The learned potential PET-OMAD, relaxation, and quasi-harmonic phonons in supercells (24-atom unit cell): 7.5 min on 4 vCPUs (AMD EPYC).", "Our DFT code, r²SCAN single point with band energies, 6 runs (24 atoms, 48 k-points): from 22 s to 25 s (both of those: bands at 25 k-points) on 4 vCPUs (AMD EPYC), summing to 2.4 min.", "Our DFT code, r²SCAN single point with band energies, 2 runs (24 atoms, 48 k-points, bands at 25 k-points): 9 to 11 s each on 16 vCPUs (AMD EPYC).", "The learned potential PET-MAD, relaxation, and quasi-harmonic phonons in supercells (24-atom unit cell): 9.5 min on 4 vCPUs (AMD EPYC)."]}}